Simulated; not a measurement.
{"formula": "Sm9Sb5O5", "space_group": "P4/n", "property": "optical response and colour of a metal", "method": {"name": "r²SCAN", "program": "our DFT code", "known_error": "In our tests on 21 metals, its reflectance near 633 nm missed the measured one by 4 percentage points in the median, but by 19 to 28 in copper, TiN and AuAl₂, and in an earlier test by 38 in VN."}, "notes": ["The spectrum is that of independent particles, without local fields or spin–orbit coupling. The free electrons' damping isn't calculated, but taken as 0.1 eV. The transitions between bands are smeared by 0.1 eV, and their lifetimes, which would smooth peaks and dips, are left out.", "A reflectance is a flat surface's at normal incidence, and the colour is that of its mirror reflection in daylight. They and ε are means over polarisations. The film is free-standing and has that mean ε, and the sunlight is AM1.5G. The sphere is far smaller than the wavelength, and a value for a range is a mean over photon energy.", "The 4f electrons of Sm are held in the core, so every transition from or to them is missing.", "The lowest plasmon is taken as the first energy at which ε₁ rises through zero with an ε₂ under 2, or under 5 if that zero is sharp. The strongest peak of energy loss can lie far higher.", "The remaining notes are on the crystal's structure and ground state.", "Sm is calculated as trivalent, with its 4f electrons held in the core, so their moment and levels are left out. Its PAW file is pslibrary's, regenerated with an added f projector that was set by agreement with VASP.", "The ground state's values with spin–orbit coupling are our DFT code's without it, plus the changes that VASP finds in r²SCAN, since our DFT code can't add it with our PAW files that hold 4f electrons in the core."], "values": {"unscreened_plasma_energy_of_free_electrons_eV": 2.19, "least_unscreened_plasma_energy_over_polarisations_eV": 1.07, "polarisation_of_plasmon_and_onset": "across c", "lowest_plasmon_eV": 1.02, "interband_onset_eV": null, "width_of_clear_window_above_plasmon_eV": 0.0, "reflectance_percent": {"450 nm": 36, "550 nm": 37, "633 nm": 33, "650 nm": 32}, "permittivity_at_633_nm": {"ε1": 12, "ε2": 5.5}, "interband_ε2": {"0.5 eV": 7.8, "0.75 eV": 2.4, "1 eV": 2.0, "1.25 eV": 1.9, "1.5 eV": 2.7, "2 eV": 5.8, "3 eV": 8.4, "5 eV": 8.2}, "colour_CIELAB": {"L*": 66, "a*": -4, "b*": 0, "C*": 4}, "sunlight_absorbed_by_an_opaque_piece_percent": 66, "daylight_through_a_10_nm_film_percent": 41, "width_of_hyperbolic_range_eV": 0.3, "absorption_of_a_small_sphere_in_water_um2_per_um3": {"400 to 700 nm": 11, "700 to 1350 nm": 5.5}, "mean_interband_ε2_from_800_to_2500_nm": 2.7}, "structure": {"origin_choice": 2, "cell": {"a": 10.069, "c": 9.069}, "sites": [["Sm", "2c", 0.25, 0.25, 0.1701], ["Sm", "8g", 0.0238, 0.1679, 0.5013], ["Sm", "8g", 0.0454, 0.6464, 0.1572], ["Sb", "2c", 0.25, 0.25, 0.8168], ["Sb", "8g", 0.0537, 0.6536, 0.8007], ["O", "2c", 0.25, 0.25, 0.4339], ["O", "8g", 0.0248, 0.6295, 0.4116]], "relaxed_in": "r²SCAN", "starting_structure": "a measured one from the Crystallography Open Database"}, "ground_state": {"method": "r²SCAN", "program": "our DFT code", "energy_above_hull_meV_per_atom": 0, "magnetic_order_without_4f_moments": "none"}, "notes_on_the_results": {"notes": ["The free electrons' plasma energy is 2.19 eV (2.6 across c and 1.1 along c). The plasmon is given for light polarised across c, where the crystal conducts best. With the transitions between bands, the lowest plasmon lies at 1.02 eV, where that polarisation's ε₁ rises through zero and ε₂, with the free electrons' part, is 2.5. With such a loss a zero counts only if its width is under a fifth of its energy, and this one's width is 0.20 eV, which depends on the assumed damping. By axis, the lowest plasmons are: 1.02 eV across c and none under 8 eV (a zero at 0.27 eV is too damped) along c.", "Up to 8 eV, the mean ε₂ of the transitions between bands has a local peak of 11 at 2.6 eV. For light polarised across c, the ε₂ of the transitions between bands is already over 1 at 0.3 eV, the lowest energy that is looked at, so no onset is given. It is over 1 at the plasmon, so no clear window, in which it would stay under 1, opens there.", "At 633 nm, depending on the polarisation, it reflects 32% across c and 35% along c, a contrast of 3 points.", "Between 0.5 and 5 eV, a small sphere of it in water absorbs with its most prominent peak at 0.91 eV, where its cross-section for each volume is 23 μm² per μm³ and ε is −3.1 + 2.8i for the polarisation that absorbs most. By 5 eV that cross-section has risen further, to 51. The sphere's plasmon needs ε₁ near −3.5 and a small ε₂.", "From 0.61 eV to 0.91 eV the crystal is hyperbolic: ε₁ is negative for one polarisation and positive for another, and in both larger in size than ε₂. The loss matters least at 0.76 eV, where ε is −9.8 + 3.8i across c and 7.0 + 2.7i along c. Its lower end is set by the positive ε₁, and just beyond it ε is 4.4 + 4.7i along c. Its upper end is set by the negative ε₁, and just beyond it ε is −2.8 + 2.8i across c."]}, "run_times": {"this_property": ["Our DFT code, r²SCAN single point with independent-particle optics (38 atoms, 72 k-points, 36-point k-mesh for the optics, 549 bands, k·p interpolation between the k-points): 2.7 min on 16 vCPUs (AMD EPYC)."]}}